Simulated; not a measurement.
{"formula": "C32H28N10O4S2", "space_group": "P-1", "property": "refractive index and optical absorption", "method": {"name": "r²SCAN+rVV10 by independent particles, moved to HSE06's gap, without excitons, local fields, phonons or spin–orbit coupling", "program": "dft", "known_error": "In our tests on three crystals of molecules or rare-gas atoms the refractive index was 6 to 9% too high, partly because their relaxed cells are denser than the measured ones."}, "notes": ["Local fields, which are strong in a molecule or a molecular ion, would lower the index most along its bonds, and can halve the birefringence, though they hardly changed a carbonate's.", "The onsets rest on HSE06's gap, which is too narrow in such crystals, and leave out excitons, which lower a real edge and so take back much of that error, or reverse it. In our two tests, that gap lay 0.3 and 0.4 eV above the measured edge of absorption.", "Coordinates of k are in the reciprocal axes of the conventional cell.", "The remaining notes are on the crystal's structure and ground state.", "In a crystal of molecules, the gap in r²SCAN+rVV10 was typically 35 to 45% narrower than by G₀W₀ in our tests."], "structure": {"cell": {"a": 5.536, "b": 7.968, "c": 17.574, "alpha": 81.03, "beta": 84.57, "gamma": 78.04}, "sites": [["C", "2i", 0.0274, 0.2657, 0.4835], ["C", "2i", 0.052, 0.621, 0.7645], ["C", "2i", 0.0514, 0.0828, 0.6056], ["C", "2i", 0.0605, 0.7649, 0.798], ["C", "2i", 0.1614, 0.1291, 0.5323], ["C", "2i", 0.1792, 0.8253, 0.3729], ["C", "2i", 0.2034, 0.6519, 0.4898], ["C", "2i", 0.2418, 0.5576, 0.7106], ["C", "2i", 0.2649, 0.8453, 0.7807], ["C", "2i", 0.2928, 0.3349, 0.0165], ["C", "2i", 0.3558, 0.8623, 0.9607], ["C", "2i", 0.3743, 0.3747, 0.9401], ["C", "2i", 0.3928, 0.7141, 0.0821], ["C", "2i", 0.3979, 0.0391, 0.509], ["C", "2i", 0.4453, 0.6415, 0.6939], ["C", "2i", 0.4576, 0.7824, 0.7292], ["H", "2i", 0.0402, 0.0502, 0.9336], ["H", "2i", 0.0933, 0.1838, 0.1635], ["H", "2i", 0.105, 0.4427, 0.2221], ["H", "2i", 0.1006, 0.3067, 0.4259], ["H", "2i", 0.1181, 0.3405, 0.7002], ["H", "2i", 0.1459, 0.9766, 0.6449], ["H", "2i", 0.1139, 0.3987, 0.0394], ["H", "2i", 0.2651, 0.8568, 0.3157], ["H", "2i", 0.2652, 0.4689, 0.8992], ["H", "2i", 0.3089, 0.5459, 0.527], ["H", "2i", 0.3119, 0.6933, 0.1406], ["H", "2i", 0.3754, 0.3741, 0.6404], ["H", "2i", 0.3854, 0.1541, 0.2834], ["H", "2i", 0.4067, 0.4081, 0.3465], ["O", "2i", 0.0504, 0.1635, 0.7975], ["O", "2i", 0.5064, 0.0794, 0.7998], ["N", "2i", 0.2131, 0.988, 0.9124], ["N", "2i", 0.2235, 0.4244, 0.6734], ["N", "2i", 0.2559, 0.8318, 0.033], ["N", "2i", 0.3067, 0.6941, 0.4194], ["N", "2i", 0.4247, 0.2173, 0.0669], ["S", "2i", 0.2676, 0.0343, 0.8181]], "relaxed_in": "r²SCAN+rVV10", "starting_structure": "a measured one from the Crystallography Open Database"}, "values": {"refractive_index_at_long_wavelengths": 1.84, "electronic_permittivity": 3.37, "refractive_index_at_589_nm": 1.91, "refractive_index_at_589_nm_by_polarisation": {"at 41° from b": 1.77, "at 39° from c": 1.83, "at 46° from a": 2.1}, "birefringence_at_long_wavelengths": 0.288, "birefringence_at_589_nm": 0.334, "abbe_number": 14, "onset_of_direct_absorption_at_1_per_μm_eV": 3.54, "onset_above_band_gap_eV": 0.7, "onset_of_direct_absorption_at_10_per_μm_eV": 3.93, "direct_absorption_at_589_nm_per_μm": 0, "efficiency_of_an_ideal_solar_cell_0.5_μm_thick_by_direct_absorption_percent": 1.7}, "ground_state": {"method": "r²SCAN+rVV10", "program": "dft", "energy_above_hull_meV_per_atom": 255, "magnetic_order": "none"}, "notes_on_the_results": {"notes": ["Every transition is moved up by 0.78 eV, which makes the least direct gap 2.85 eV, as in HSE06. That is also its band gap, to within 0.02 eV.", "The transition across r²SCAN+rVV10's least direct gap, at the zone-boundary point k = (0.5, 0.5, 0.5), is forbidden or nearly so: its Kane energy 2|p|²/m is under 0.01 eV. The first transition at that point whose mean Kane energy is 1 eV or more lies 1.10 eV higher.", "Direct absorption that is under 1 per μm, but can still matter in a thick piece, begins at the least direct gap of 2.85 eV.", "Some polarisation reaches 1 per μm at 3.24 eV, and at 4.05 eV all of them do, a spread of 0.81 eV. The first polarisation lies at 36° from c and the last at 49° from c, 20° apart. In between, the strongest absorption falls back to 0.26 per μm, at 3.50 eV.", "Up to 10 eV, the mean ε₂, smoothed by 0.1 eV, has peaks of 4.7 at 4.1 eV, 3.4 at 4.8 eV, 3.2 at 5.9 eV and 1.8 at 8.1 eV.", "Sunlight (AM1.5G) offers 2.8 mA/cm² above the band gap of 2.84 eV, of which a film 500 nm thick on a mirror, with no reflection at its front, absorbs 0.7. With only the radiative loss of a perfect absorber with that gap, a film's efficiency would be 1.7%.", "The remaining notes are on the crystal's structure and ground state.", "Its volume ends 6% smaller than in the measured structure from which it began. The calculation leaves out thermal and zero-point expansion."]}, "run_times": {"this_property": ["HSE06 single point with band energies (76 atoms, 12 k-points, bands at 7 k-points): 53 s on 32 vCPUs (Intel Xeon).", "r²SCAN+rVV10 single point with independent-particle optics (76 atoms, 30 k-points, 303 bands, k·p interpolation between the k-points): 53 s on 16 vCPUs (AMD EPYC).", "r²SCAN+rVV10 single point with independent-particle optics (76 atoms, 30 k-points, 1 k-point for the optics, 98 empty bands): 32 s on 16 vCPUs (AMD EPYC).", "Together these used 51 vCPU-minutes."]}}